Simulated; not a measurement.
{"formula": "CaRhPdP2", "space_group": "I-4m2", "property": "plasma frequency and Fermi velocity", "method": {"name": "r²SCAN", "program": "The DFT code and BoltzTraP2 26.3.1", "known_error": "In our tests on 28 metals, its plasma frequencies missed the measured ones by 13% in the median and were mostly too high, most of all in the magnets Fe and FeSn, at 1.7 and 2.6 times the measured."}, "notes": ["BoltzTraP2 interpolated the bands from 264 irreducible k-points. The sums over the Fermi surface are at 300 K, without spin–orbit coupling. The plasma frequency is Drude's, unscreened. All electrons are taken to have one mean free path λ, which isn't calculated. Correlations that make electrons heavier are left out."], "structure": {"cell": {"a": 4.062, "c": 9.711}, "sites": [["Ca", "2a", 0, 0, 0], ["Rh", "2c", 0, 0.5, 0.25], ["Pd", "2d", 0, 0.5, 0.75], ["P", "4e", 0, 0, 0.3884]], "relaxed_in": "r²SCAN", "starting_structure": "a calculated one from the Open Quantum Materials Database"}, "values": {"plasma_frequency_eV": 3.93, "rms_fermi_velocity_1e5_m_per_s": 4.59, "resistivity_times_mean_free_path_1e-16_ohm_m2": 17.4, "lowest_plasma_frequency_eV": 2.94, "highest_plasma_frequency_eV": 5.38, "resistivity_times_mean_free_path_along_best_axis_1e-16_ohm_m2": 10.2, "resistivity_times_mean_free_path_along_worst_axis_1e-16_ohm_m2": 27.2}, "ground_state": {"method": "r²SCAN", "program": "dft", "energy_above_hull_meV_per_atom": 63, "magnetic_order": "none"}, "notes_on_the_results": {"notes": ["The plasma frequency is 2.94 eV in the ab plane and 5.38 along c, with a root mean square of 3.93. On their own k-mesh, these sums have 0.45 states per eV and atom at the Fermi level.", "The resistivity times λ is 27.2 × 10⁻¹⁶ Ω m² in the ab plane and 10.2 along c, with a harmonic mean of 17.4."]}, "run_times": {"this_property": ["r²SCAN single point with band energies, 3 runs (5 atoms, 576 k-points): from 14 s (bands at 89 k-points) to 22 s (bands at 264 k-points) on 4 vCPUs (AMD EPYC), summing to 52 s.", "BoltzTraP2, band interpolation and Boltzmann transport, 2 runs (5 atoms, 3 bands): 5 s (89 irreducible k-points) and 5 s (264 irreducible k-points) on 4 vCPUs (AMD EPYC).", "Together these used 4.1 vCPU-minutes."]}}